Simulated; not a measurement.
{"formula": "Sr3InAlO6", "space_group": "R-3c", "property": "spin–orbit splittings at the band edges", "method": {"name": "r²SCAN with spin–orbit coupling", "program": "dft", "known_error": "In our tests on 11 semiconductors with no atom heavier than tellurium, r²SCAN's split-off energies were typically 5% under the measured ones (in Carrier and Wei, arXiv:cond-mat/0403409), while its gaps are usually too narrow, and its spin splittings have had only one test against measurement (Sakano et al., arXiv:1205.3005)."}, "notes": ["The bands, and so the gap, were made self-consistent with spin–orbit coupling, with no atom moved.", "The crystal has an inversion, which with time reversal keeps every level twofold, so no band's spins are split.", "Coordinates of k are in the reciprocal axes of the conventional cell.", "The remaining notes are on the crystal's structure and ground state.", "The gap in r²SCAN is typically 20 to 30% too narrow, by our tests."], "structure": {"cell": {"a": 9.662, "c": 11.027}, "sites": [["Sr", "18e", 0.364, 0, 0.25], ["In", "6a", 0, 0, 0.25], ["Al", "6b", 0, 0, 0], ["O", "36f", 0.0201, 0.1694, 0.3922]], "relaxed_in": "r²SCAN", "starting_structure": "a guess, made by putting other elements into another crystal's structure, and relaxing or resizing it with learned potentials"}, "values": {"r²SCAN_gap_without_the_coupling_eV": 3.56, "r²SCAN_gap_with_the_coupling_eV": 3.56, "valence_top_at": "zone-boundary point k = (0.5, 0.5, 0)", "conduction_bottom_at": "Γ", "valence_spin_splitting_meV": 0, "valence_spin_splitting_coefficient_α_eV_Å": 0, "conduction_spin_splitting_meV": 0, "conduction_spin_splitting_coefficient_α_eV_Å": 0}, "ground_state": {"method": "r²SCAN", "program": "dft", "energy_above_hull_meV_per_atom": 9, "magnetic_order": "none"}, "notes_on_the_results": {"notes": ["Without the coupling, neither edge is a threefold level that lies clear of the other bands, so no split-off energy is given."]}, "run_times": {"this_property": ["r²SCAN+SOC single point with band energies (22 atoms, 32 k-points, with a search for the band edges over many further k-points): 17 s on 16 vCPUs (AMD EPYC)."]}}